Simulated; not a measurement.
{"formula": "Ca7Ge3N2", "space_group": "Cmmm", "property": "optical response and colour of a metal", "method": {"name": "r²SCAN", "program": "dft", "known_error": "In our tests on 21 metals, its reflectance near 633 nm missed the measured one by 4 percentage points in the median, but by 19 to 28 in copper, TiN and AuAl₂, and in an earlier test by 38 in VN."}, "notes": ["The spectrum is that of independent particles, without local fields or spin–orbit coupling. The free electrons' damping isn't calculated, but taken as 0.1 eV. The transitions between bands are smeared by 0.1 eV, and their lifetimes, which would smooth peaks and dips, are left out.", "A reflectance is a flat surface's at normal incidence, and the colour is that of its mirror reflection in daylight. They and ε are means over polarisations. The film is free-standing and has that mean ε, and the sunlight is AM1.5G. The sphere is far smaller than the wavelength, and a value for a range is a mean over photon energy. The dip is the lowest clear local minimum from 390 to 750 nm, and its place is only rough.", "The lowest plasmon is taken as the first energy at which ε₁ rises through zero with an ε₂ under 2, or under 5 if that zero is sharp. The strongest peak of energy loss can lie far higher."], "values": {"unscreened_plasma_energy_of_free_electrons_eV": 1.89, "least_unscreened_plasma_energy_over_polarisations_eV": 0.46, "polarisation_of_plasmon_and_onset": "along a", "lowest_plasmon_eV": 7.87, "interband_onset_eV": null, "reflectance_percent": {"450 nm": 38, "550 nm": 37, "633 nm": 38, "650 nm": 40}, "permittivity_at_633_nm": {"ε1": 6.2, "ε2": 10}, "dip_in_reflectance": {"wavelength_nm": 610, "reflectance_percent": 35}, "interband_ε2": {"0.5 eV": 6.3, "0.75 eV": 5.2, "1 eV": 4.0, "1.25 eV": 4.3, "1.5 eV": 5.9, "2 eV": 8.9, "3 eV": 9.7, "5 eV": 5.7}, "colour_CIELAB": {"L*": 67, "a*": -1, "b*": -2, "C*": 2}, "sunlight_absorbed_by_an_opaque_piece_percent": 64, "daylight_through_a_10_nm_film_percent": 39, "width_of_hyperbolic_range_eV": 0.27, "absorption_of_a_small_sphere_in_water_um2_per_um3": {"400 to 700 nm": 12, "700 to 1350 nm": 3.1}, "mean_interband_ε2_from_800_to_2500_nm": 4.8}, "structure": {"cell": {"a": 4.721, "b": 23.521, "c": 4.799}, "sites": [["Ca", "2a", 0, 0, 0], ["Ca", "4i", 0, 0.2005, 0], ["Ca", "4i", 0, 0.4029, 0], ["Ca", "4j", 0, 0.0944, 0.5], ["Ge", "2c", 0.5, 0, 0.5], ["Ge", "4j", 0, 0.2862, 0.5], ["N", "4i", 0, 0.1044, 0]], "relaxed_in": "r²SCAN", "starting_structure": "a calculated one from the Alexandria database"}, "ground_state": {"method": "r²SCAN", "program": "dft", "energy_above_hull_meV_per_atom": 0, "magnetic_order": "none"}, "notes_on_the_results": {"notes": ["The free electrons' plasma energy is 1.89 eV (2.7 along a, 0.5 along b and 1.9 along c). The plasmon is given for light polarised along a, where the crystal conducts best. That polarisation's ε₁ first rises through zero at 0.77 eV, but with an ε₂ of 8.3 that is too damped to count as a plasmon. The lowest zero that is sharp, or has little loss, is the plasmon at 7.87 eV. By axis, the lowest plasmons are: 7.87 eV (a zero at 0.77 eV is too damped) along a, none under 8 eV (a zero at 3.68 eV is too damped) along b and none under 8 eV (a zero at 0.68 eV is too damped) along c.", "Up to 8 eV, the mean ε₂ of the transitions between bands has local peaks of 14 at 1.8 eV and 13 at 3.4 eV. For light polarised along a, the ε₂ of the transitions between bands is already over 1 at 0.3 eV, the lowest energy that is looked at, so no onset is given. A clear window, in which it stays under 1 just above the plasmon, is looked for only where the plasmon lies under 5 eV.", "At 633 nm, by axis, ε is 5.0 + 14i along a, 3.4 + 11i along b and 10 + 4.4i along c. Depending on the polarisation, it reflects 43% along a, 40% along b and 30% along c, a contrast of 14 points by the unrounded values.", "Between 0.5 and 5 eV, a small sphere of it in water absorbs with its most prominent peak at 0.62 eV, where its cross-section for each volume is 7.6 μm² per μm³ and ε is −2.4 + 3.8i for the polarisation that absorbs most. By 5 eV that cross-section has risen further, to 89. The sphere's plasmon needs ε₁ near −3.5 and a small ε₂.", "From 0.3 eV, the lowest energy that is looked at, to 0.57 eV the crystal is hyperbolic: ε₁ is negative for one polarisation and positive for another, and in both larger in size than ε₂. The loss matters least at 0.44 eV, where ε is −24 + 18i along a, 15 + 6.6i along b and −15 + 10i along c. Its upper end is set by the negative ε₁, and just beyond it ε is −4.3 + 4.5i along c."]}, "run_times": {"this_property": ["r²SCAN single point with independent-particle optics (12 atoms, 270 k-points, 111 empty bands): 91 min on 4 vCPUs (AMD EPYC)."]}}